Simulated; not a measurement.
{"formula": "Ba13Sn8Si6As22", "space_group": "I-42m", "property": "point defect", "of": {"defect": "Al on Si's site", "site": ["Si", "8i", 0.0846, 0.0846, 0.5994]}, "method": {"name": "r²SCAN+rVV10 supercell at one k-point, searched from several starting structures in PBEsol, corrected for its size, and set against HSE06's band edges", "program": "VASP 6.6.1, with our DFT code for the band edges and the permittivity, and pydefect 0.10.1 for the correction", "known_error": "Twenty-four acceptors' levels were 0.26 eV from measured ones on average, and mostly too deep; formation energies were 0.5 eV off for Schottky and Frenkel pairs, nearly all in halides, and a like calculation of neutral oxygen vacancies was 0.8 eV off."}, "notes": ["Only the nearest neighbours are listed, so longer bonds may be left out."], "caution": "The crystal's structure or ground state is in some doubt; see the notes after the results.", "structure": {"cell": {"a": 14.488, "c": 13.624}, "sites": [["Ba", "2a", 0, 0, 0], ["Ba", "8i", 0.1675, 0.1675, 0.326], ["Ba", "16j", 0.1255, 0.367, 0.5844], ["Sn", "16j", 0.0497, 0.2279, 0.8334], ["Si", "4d", 0, 0.5, 0.25], ["Si", "8i", 0.0846, 0.0846, 0.5994], ["As", "4e", 0, 0, 0.2844], ["As", "8g", 0.1868, 0, 0.5], ["As", "8i", 0.1695, 0.1695, 0.9738], ["As", "8i", 0.1791, 0.1791, 0.6981], ["As", "16j", 0.0922, 0.3982, 0.3444]], "relaxed_in": "r²SCAN+rVV10", "starting_structure": "a measured one from the Crystallography Open Database"}, "values": {"host_band_gap_eV": 1.18, "stable_charges": [0, -1], "transition_levels": [{"charges": "0/-1", "above_valence_band_eV": 0.03, "below_conduction_band_eV": 1.15, "kind": "shallow acceptor"}], "formation_energy_with_fermi_level_at_valence_band_top_eV": {"+1": 1.12, "0": 0.76, "-1": 0.79}, "formation_energy_with_fermi_level_in_mid_gap_eV": 0.2, "growth_for_these_energies": {"favours_the_defect": "most", "chemical_potentials_from_elements_at_0_K_eV": {"Al": -0.79, "Si": -0.03}, "in_equilibrium_with": ["elemental Sn", "solid Ba₃Sn₂As₄ from the Materials Project", "solid AlAs from the Materials Project", "solid Ba₃Al₃As₅ from the Materials Project"]}}, "ground_state": {"method": "r²SCAN+rVV10", "program": "our DFT code", "energy_above_hull_meV_per_atom": 0, "magnetic_order": "none"}, "notes_on_the_results": {"notes": ["Charges from +1 to −1 were calculated, in a supercell of 49 atoms whose images lie 12.3 Å apart. There, at one mean-value k-point, away from Γ, VASP relaxed eleven defect structures with PBEsol, and then, with r²SCAN+rVV10, the best at each charge that the defect held. A relaxation stops, often at its first step in the second functional, once it is predicted to gain under 4 meV more in the first or 8 meV in the second, and that gain is counted. One that runs out of steps may have up to 50 meV left. The size correction (after Kumagai and Oba) uses a static permittivity taken as 20 to 23 by axis. In our DFT code's perturbation theory with r²SCAN a polar vibration is too near zero in frequency to fix the permittivity, and that vibration is taken as real and very soft. Of two sites it is on the one that is lowest at a charge of −1, by 0.10 eV in PBEsol. Its other charges were started only there, and on another site its levels may differ.", "Aligned by the mean electrostatic potential, HSE06's valence-band top lies 0.15 eV below r²SCAN+rVV10's, and its conduction-band bottom 0.12 eV above r²SCAN+rVV10's, whose gap is 0.90 eV with the supercell's settings. These values leave out spin–orbit coupling, which narrows the ground state's gap by 0.02 eV. Unless it is said below, a deep level stays put while those edges move, so its depth changes by that edge's shift.", "The level (0/−1) is shallow: no deeper state of its hole was found by a search that began in PBEsol, and a hydrogen-like model with a calculated band mass of 0.93 free-electron masses binds it by roughly 0.029 eV. No positive state was found to be stable in the gap (though the crossing (+1/−1) lies only 0.16 eV inside the valence band).", "At a charge of −1, it has 4 As at 2.44 Å, where Si had 4 As at 2.35 Å.", "At a charge of +1 it or the atoms near it can rearrange, but the best such structure that was found misses being stable by 0.36 eV where it comes nearest: it has 4 As at 2.33 to 2.46 Å, where Si had 4 As at 2.35 Å, and lies 0.6 Å off the site, and one As atom has moved 0.9 Å off its site, and two As have formed a bond of 2.62 Å.", "With the Fermi level less than 0.39 eV below the conduction-band bottom its energy is below zero, so it would form until it had pushed the Fermi level back.", "The remaining notes are on the crystal's structure and ground state.", "At its size, the gap in r²SCAN+rVV10 is typically 20 to 40% too narrow, by our tests, and can be under half the real one."]}, "run_times": {"this_property": ["Our DFT code, r²SCAN single point (49 atoms, 2×2×2 k-mesh): 42 s on 4 vCPUs (AMD EPYC).", "Our DFT code, r²SCAN single point (49 atoms, 3×3×3 k-mesh): 23 s on 16 vCPUs (AMD EPYC).", "Our DFT code, r²SCAN single point with band energies, 4 runs (49 atoms): from 41 s (3×3×3 k-mesh, bands at 4 k-points) to 87 s (2×2×2 k-mesh, bands at 30 k-points) on 16 vCPUs, summing to 4.3 min.", "Our DFT code, HSE06 single point with band energies (49 atoms, 4 k-points, bands at 1 k-point): 15 min on 32 vCPUs (Intel Xeon).", "Our DFT code, r²SCAN DFPT Γ-point phonons, permittivity and Born charges with their ground state (49 atoms, 3×3×3 k-mesh, further k-points of its own for the field's response): 40 min on 16 vCPUs (Intel Xeon).", "Our DFT code, r²SCAN DFPT Γ-point phonons with their ground state (49 atoms, 4×4×4 k-mesh): 44 min on 16 vCPUs (Intel Xeon).", "pydefect, finite-size charge corrections, 10 runs: 2 s each on 4 vCPUs (AMD EPYC), summing to 20 s.", "Its runs, timed or not, include those on the perfect crystal, and any on an element, but not those behind its hull of competing phases."]}}